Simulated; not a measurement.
{"material": "amorphous Fe₆₀B₂₈Ni₁₂", "nominal_atomic_percent": {"B": 28.0, "Fe": 60.0, "Ni": 12.0}, "how_its_cells_were_made": "The learned potential PET-OMat-S 1.0 cooled 4 melts of about 100 atoms (starting temperature 2600 K) at 71 to 73 K/ps, with its pressure corrected to DFT's, to 45% of their starting temperature, and then to 300 K in a few ps. VASP, in r²SCAN at one k-point, with collinear spin from a ferromagnetic start, then relaxed each glass's atoms and volume at 0 K. So fast a quench leaves more disorder than a real glass has, and the composition may really crystallise or unmix.", "cell": "Number 3 of 4. One cell's values scatter about the glass's.", "atoms_in_the_cell": {"B": 28, "Fe": 60, "Ni": 12}, "structure": {"method": "A learned potential's quench, relaxed in r²SCAN by VASP.", "cubic_cell_side_angstrom": 9.955, "positions_angstrom": {"B": [[0.53, 1.84, 4.83], [1.16, 7.77, 4.42], [7.09, 8.18, 8.19], [2.55, 4.46, 9.3], [0.18, 9.84, 7.88], [5.2, 6.68, 3.69], [5.76, 3.09, 5.58], [9.53, 8.48, 4.83], [0.04, 0.47, 2.3], [2.37, 3.91, 2.47], [5.68, 3.0, 1.95], [4.25, 4.57, 8.96], [0.8, 4.59, 6.43], [2.23, 1.68, 4.9], [9.12, 7.98, 0.81], [7.51, 2.07, 1.98], [5.83, 7.61, 7.08], [7.13, 5.96, 1.33], [4.34, 0.12, 5.71], [7.05, 1.8, 8.52], [3.11, 8.39, 0.51], [7.77, 1.74, 0.16], [9.63, 4.16, 0.57], [6.15, 8.97, 1.59], [8.52, 3.22, 2.97], [2.71, 7.57, 7.06], [9.19, 3.56, 7.03], [8.44, 7.3, 4.1]], "Fe": [[1.96, 3.91, 4.63], [3.75, 0.35, 9.36], [5.2, 8.85, 3.82], [0.78, 8.25, 6.52], [3.82, 1.88, 1.4], [4.67, 4.88, 5.27], [1.41, 5.31, 0.84], [4.91, 7.11, 1.58], [6.66, 6.75, 5.13], [8.87, 5.87, 9.66], [7.97, 9.92, 1.77], [1.44, 1.28, 9.07], [1.14, 7.59, 0.68], [2.41, 0.49, 6.92], [3.38, 2.6, 8.62], [3.44, 5.62, 3.18], [7.63, 4.0, 1.25], [5.11, 8.1, 9.29], [2.84, 4.39, 7.12], [7.0, 7.42, 2.72], [3.96, 4.29, 1.1], [3.8, 2.43, 5.99], [5.52, 3.79, 7.53], [2.69, 8.14, 2.78], [9.36, 3.51, 4.94], [1.01, 9.92, 4.14], [7.62, 9.28, 4.17], [7.49, 2.06, 6.41], [7.9, 3.8, 8.72], [6.72, 3.11, 3.8], [9.14, 6.21, 1.95], [8.72, 1.38, 3.74], [9.32, 0.45, 6.01], [5.91, 0.97, 2.6], [5.26, 1.18, 7.56], [5.76, 5.02, 2.58], [4.36, 6.19, 7.56], [1.48, 6.21, 8.2], [7.27, 7.76, 0.27], [1.84, 0.1, 1.29], [1.92, 8.74, 8.72], [4.13, 3.09, 3.51], [1.17, 2.52, 6.66], [9.6, 9.89, 0.04], [6.35, 9.32, 6.19], [4.42, 7.32, 5.49], [0.62, 3.94, 8.63], [3.32, 6.43, 9.84], [9.82, 6.0, 5.01], [2.77, 8.8, 5.2], [0.27, 4.11, 2.62], [6.99, 6.12, 7.86], [2.24, 6.22, 5.55], [1.53, 2.0, 2.9], [9.33, 7.91, 8.58], [7.33, 4.48, 6.0], [8.25, 7.85, 6.37], [7.96, 5.2, 3.67], [5.63, 2.8, 9.8], [9.52, 2.14, 1.17]], "Ni": [[1.78, 3.0, 0.69], [5.91, 5.39, 9.8], [9.22, 1.83, 8.29], [9.24, 5.66, 7.27], [1.27, 6.27, 3.11], [4.28, 9.51, 1.6], [9.79, 8.4, 2.72], [5.72, 1.23, 4.9], [6.24, 0.32, 9.9], [3.52, 0.68, 3.75], [4.15, 8.86, 7.33], [7.86, 9.93, 7.98]]}}, "density": {"method": "The volume that VASP's r²SCAN gave after the learned potential's quench.", "known_error": "Against 31 measured amorphous metals it was 3% high on average, and its root-mean-square error in a change was 9%.", "g_per_cm3": 7.33}}